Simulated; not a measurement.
{"formula": "Sc2O3", "space_group": "Ia-3", "property": "a dopant's or impurity's charge states, levels and formation energy", "of": {"defect": "interstitial Co"}, "series": ["Guests between the atoms in Sc2O3 (Ia-3)", "Co between the atoms in different crystals"], "results": {"r²SCAN": {"method": {"name": "r²SCAN supercell at one k-point, searched from several starting structures in PBEsol, corrected for its size, and set against HSE06's band edges, with the energies of the states that are stable or nearly so from a larger supercell of 160 atoms", "program": "VASP 6.6.1 for the supercells and the alignment of the band edges, and our DFT code for the host's permittivities, gap in HSE06 and competing phases, with our own scripts for the search, the relaxations and the size correction", "known_error": "As it's run here, against 10 measured levels of interstitials (all in Si or Ge), this method was 0.08 eV off on average, or 7% of the gap (18% at worst), where guessing mid-gap is 27% off. Any that it didn't find in the gap (2) count as at its edge. That passed our mark. The tests of the method as it's run here weren't blind: the calculation, and our rules for which values count, were refined after results on those cases had been seen, though nothing was fitted to them. Formation energies were checked only for 8 interstitial 3d metals in Si, and were 0.43 eV (16%) from measured ones on average, and mostly too low.", "formation_energies": "They are VASP's, all lowered by 0.12 eV, which is our DFT code's difference from it on single points at a charge of +1, each with its own elements. That is because VASP's PAW files here are lighter. At a charge of +4 the shifted energy still lies about 0.26 eV above our DFT code's."}, "values": {"host_band_gap_in_HSE06_eV": 5.69, "stable_charges": [4, 3, 2, 1, -1, -2, -3], "transition_levels": [{"charges": "+4/+3", "above_valence_band_eV": 0.04, "below_conduction_band_eV": 5.65}, {"charges": "+3/+2", "above_valence_band_eV": 1.55, "below_conduction_band_eV": 4.14}, {"charges": "+2/+1", "above_valence_band_eV": 2.38, "below_conduction_band_eV": 3.31}, {"charges": "+1/-1", "above_valence_band_eV": 4.87, "below_conduction_band_eV": 0.83}, {"charges": "-1/-2", "above_valence_band_eV": 5.44, "below_conduction_band_eV": 0.25}, {"charges": "-2/-3", "above_valence_band_eV": 5.62, "below_conduction_band_eV": 0.08}], "formation_energy_with_fermi_level_at_valence_band_top_eV": {"+5": -3.77, "+4": -4.57, "+3": -4.52, "+2": -2.97, "+1": -0.59, "0": 4.51, "-1": 9.14, "-2": 14.59, "-3": 20.2}, "formation_energy_with_fermi_level_in_mid_gap_eV": 2.26, "growth_for_these_energies": {"favours_the_defect": "most", "chemical_potentials_from_elements_at_0_K_eV": {"Co": 0.0}, "in_equilibrium_with": ["elemental Co"]}, "unpaired_electrons": {"+4": 1, "+3": 0, "+2": 3, "+1": 2, "-1": 0, "-2": 1, "-3": 0}, "capture_of_a_carrier": {"charge_before": 2, "captures": "electron", "zero_phonon_line_eV": 3.31, "relaxation_energy_eV": 0.84, "mean_phonon_energy_meV": 68, "huang_rhys_factor": 12.3, "classical_barrier_to_nonradiative_capture_eV": 1.83, "emission_peak_if_radiative_eV": 2.47, "emission_width_at_300_K_eV": 0.6}}, "bader_charges": {"method": "Bader's partition of r²SCAN's density in our DFT code, on VASP's structures and spins, in units of e. They are usually much smaller than formal charges.", "by_the_cell's_charge": {"+4": {"guest": 1.52, "nearest_neighbours": [{"element": "O", "count": 6, "mean_charge": -1.23, "in_the_perfect_crystal": -1.4}]}, "+3": {"guest": 1.29, "nearest_neighbours": [{"element": "O", "count": 6, "mean_charge": -1.29, "in_the_perfect_crystal": -1.4}]}, "+2": {"guest": 1.2, "nearest_neighbours": [{"element": "O", "count": 6, "mean_charge": -1.37, "in_the_perfect_crystal": -1.4}]}, "+1": {"guest": 0.75, "nearest_neighbours": [{"element": "Sc", "count": 6, "mean_charge": 2.05, "in_the_perfect_crystal": 2.09}, {"element": "O", "count": 6, "mean_charge": -1.38, "in_the_perfect_crystal": -1.4}]}, "−1": {"guest": 0.08, "nearest_neighbours": [{"element": "O", "count": 3, "mean_charge": -1.36, "in_the_perfect_crystal": -1.4}]}, "−2": {"guest": -0.2, "nearest_neighbours": [{"element": "O", "count": 3, "mean_charge": -1.36, "in_the_perfect_crystal": -1.4}]}, "−3": {"guest": -0.42, "nearest_neighbours": [{"element": "O", "count": 3, "mean_charge": -1.36, "in_the_perfect_crystal": -1.4}]}}}, "second_code": {"method": "Our DFT code repeated the stable states in r²SCAN as single points on VASP's structures and spins, with its own PAW files and its own energies of the elements. It then searched each for a lower electronic state, with the spin free and the atoms held. The structures, the band edges, any change in a larger supercell and any hydrogen-like estimate are taken from the first calculation, so those aren't checked.", "levels_above_valence_band": {"(+4/+3)": {"VASP_eV": 0.04, "dft_eV": 0.17, "difference_as_percent_of_the_gap": 2.3}, "(+3/+2)": {"VASP_eV": 1.55, "dft_eV": 1.65, "difference_as_percent_of_the_gap": 1.6}, "(+2/+1)": {"VASP_eV": 2.38, "dft_eV": 2.42, "difference_as_percent_of_the_gap": 0.6}, "(+1/−1)": {"VASP_eV": 4.87, "dft_eV": 4.88, "difference_as_percent_of_the_gap": 0.3}, "(−1/−2)": {"VASP_eV": 5.44, "dft_eV": 5.42, "difference_as_percent_of_the_gap": -0.5}, "(−2/−3)": {"VASP_eV": 5.62, "dft_eV": 5.58, "difference_as_percent_of_the_gap": -0.6}}, "formation_energy_from_the_elements_in_mid_gap": {"VASP_eV": 2.38, "dft_eV": 2.26, "difference_as_percent": -5.1}, "search_by_charge": {"+4": "It found no state more than 0.05 eV lower.", "+3": "It found no state more than 0.05 eV lower.", "+2": "It found no state more than 0.05 eV lower.", "+1": "It found no state more than 0.05 eV lower.", "−1": "It found no state more than 0.05 eV lower.", "−2": "It found no state more than 0.05 eV lower.", "−3": "It found no state more than 0.05 eV lower."}}, "g0w0": {"method": "Our DFT code ran G₀W₀ from r²SCAN, without spin–orbit coupling, on the host's own cell, with a k-mesh of 2×2×2, and on the defect's closed shells, with the supercell's 80 sites and one k-point. A closed shell's quasiparticle gives the level with the atoms held, and our own code corrects that for the cell's size, taking its charge as a point. VASP's energy of the relaxation that follows is added where an electron leaves, and subtracted where one arrives. A level that takes several electrons at once is the mean of its steps. These levels weren't converged in the cell's size or checked against measurements, and a d or f level can depend strongly on the functional from which G₀W₀ starts.", "host's_gap_eV": 6.34, "levels": {"(+4/+3)": {"r²SCAN's_level_as_percent_of_HSE06's_gap": 1, "G₀W₀'s_level_above_its_valence_band_eV": -0.19, "as_percent_of_its_gap": -3, "steps": [{"from_charge": 3, "to_charge": 4, "G₀W₀'s_level_with_the_atoms_held_eV": -0.48, "r²SCAN's_relaxation_energy_eV": 0.42, "change_in_a_larger_supercell_eV": -0.13}]}, "(−1/−2)": {"r²SCAN's_level_as_percent_of_HSE06's_gap": 96, "G₀W₀'s_level_above_its_valence_band_eV": 6.14, "as_percent_of_its_gap": 97, "steps": [{"from_charge": -1, "to_charge": -2, "G₀W₀'s_level_with_the_atoms_held_eV": 6.5, "r²SCAN's_relaxation_energy_eV": 0.37, "change_in_a_larger_supercell_eV": 0.02}]}, "(−2/−3)": {"r²SCAN's_level_as_percent_of_HSE06's_gap": 99, "G₀W₀'s_level_above_its_valence_band_eV": 6.2, "as_percent_of_its_gap": 98, "steps": [{"from_charge": -3, "to_charge": -2, "G₀W₀'s_level_with_the_atoms_held_eV": 5.66, "r²SCAN's_relaxation_energy_eV": 0.52, "change_in_a_larger_supercell_eV": 0.03}]}}}}, "HSE06": {"method": {"name": "HSE06 supercell at one k-point, with the atoms relaxed from where r²SCAN left them after a search in PBEsol, and also from where the other hybrid did, and corrected for its size, with r²SCAN's changes of energy in a larger supercell of 160 atoms", "program": "Our DFT code, after the semilocal runs in VASP 6.6.1, with our own scripts for the search, the relaxations and the size correction", "known_error": "As it's run here, against 9 measured levels of interstitials (all in Si or Ge), this method was 0.13 eV off on average, or 12% of the gap (28% at worst), where guessing mid-gap is 26% off. Any that it didn't find in the gap (2) count as at its edge. That missed our pass mark, since it lacked over a fifth of the levels. It gave no value for 1 more. The tests of the method as it's run here weren't blind: the calculation, and our rules for which values count, were refined after results on those cases had been seen, though nothing was fitted to them."}, "values": {"host_band_gap_eV": 5.71, "stable_charges": [3, 2, 1, -1, -2], "further_charges_may_be_stable": true, "transition_levels": [{"charges": "+3/+2", "above_valence_band_eV": 1.16, "below_conduction_band_eV": 4.55}, {"charges": "+2/+1", "above_valence_band_eV": 2.75, "below_conduction_band_eV": 2.96}, {"charges": "+1/-1", "above_valence_band_eV": 5.47, "below_conduction_band_eV": 0.24}, {"charges": "-1/-2", "above_valence_band_eV": 5.63, "below_conduction_band_eV": 0.09}], "capture_of_a_carrier": {"charge_before": 2, "captures": "electron", "zero_phonon_line_eV": 2.96, "relaxation_energy_eV": 0.94, "mean_phonon_energy_meV": 70, "huang_rhys_factor": 13.4, "classical_barrier_to_nonradiative_capture_eV": 1.1, "emission_peak_if_radiative_eV": 2.03, "emission_width_at_300_K_eV": 0.65}}}, "DD-RSH-CAM": {"method": {"name": "DD-RSH-CAM supercell at one k-point, with the atoms relaxed from where r²SCAN left them after a search in PBEsol, and also from where the other hybrid did, and corrected for its size, with r²SCAN's changes of energy in a larger supercell of 160 atoms", "program": "Our DFT code, after the semilocal runs in VASP 6.6.1, with our own scripts for the search, the relaxations and the size correction", "known_error": "As it's run here, against 9 measured levels of interstitials (all in Si or Ge), this method was 0.23 eV off on average, or 20% of the gap (54% at worst), and mostly too high, where guessing mid-gap is 26% off. Any that it didn't find in the gap (2) count as at its edge. That missed our pass mark, since it lacked over a fifth of the levels. It gave no value for 1 more. The tests of the method as it's run here weren't blind: the calculation, and our rules for which values count, were refined after results on those cases had been seen, though nothing was fitted to them."}, "values": {"host_band_gap_eV": 7.28, "stable_charges": [5, 3, 2, 1, 0, -1, -2, -3], "transition_levels": [{"charges": "+5/+3", "above_valence_band_eV": 0.18, "below_conduction_band_eV": 7.1}, {"charges": "+3/+2", "above_valence_band_eV": 1.18, "below_conduction_band_eV": 6.1}, {"charges": "+2/+1", "above_valence_band_eV": 4.59, "below_conduction_band_eV": 2.69}, {"charges": "+1/0", "above_valence_band_eV": 6.74, "below_conduction_band_eV": 0.54}, {"charges": "0/-1", "above_valence_band_eV": 6.97, "below_conduction_band_eV": 0.31}, {"charges": "-1/-2", "above_valence_band_eV": 7.02, "below_conduction_band_eV": 0.26}, {"charges": "-2/-3", "above_valence_band_eV": 7.26, "below_conduction_band_eV": 0.02}], "capture_of_a_carrier": {"charge_before": 1, "captures": "hole", "zero_phonon_line_eV": 4.59, "relaxation_energy_eV": 1.09, "mean_phonon_energy_meV": 73, "huang_rhys_factor": 14.8, "classical_barrier_to_nonradiative_capture_eV": 2.82, "emission_peak_if_radiative_eV": 3.5, "emission_width_at_300_K_eV": 0.7}}}}, "agreement": "The functionals r²SCAN, HSE06 and DD-RSH-CAM agree that this defect can turn positive (a donor level) or negative (an acceptor level), but not on its charges: in r²SCAN it is stable at a charge of +4, +3, +2, +1, −1, −2 and −3; in HSE06 at +3, +2, +1, −1 and −2; in DD-RSH-CAM at +5, +3, +2, +1, 0, −1, −2 and −3. A level counts here however deep it is, and needn't dope the crystal. Further charges may be stable in HSE06. Of the levels that can be compared, (+2/+1) differs most: r²SCAN, HSE06 and DD-RSH-CAM put it 42%, 48% and 63% of the way up their gaps, and differ by 21% of the gap. These results aren't independent: the hybrids start from r²SCAN's structures and spins, or from each other's, and try no other charge, and r²SCAN takes HSE06's band edges. At a charge of +5 their spins differ, with a net moment of 2 μB in r²SCAN, 2 μB in HSE06 and 6 μB in DD-RSH-CAM. At a charge of +3 their spins differ, with a net moment of 0 μB in r²SCAN, 0 μB in HSE06 and 4 μB in DD-RSH-CAM.", "formation_energy_from_the_elements_in_mid_gap": {"about": "The guest comes from its element at 0 K, and any atom that it replaces returns to its own, so no compound limits their chemical potentials. The Fermi level is in the middle of HSE06's gap, and each method has its own lowest charge there. The elements have r²SCAN's structures and magnetic orders in each method, but for weak moments and moves worth under 0.05 eV, and any change that r²SCAN found in a larger supercell is added in each. Unless it's noted otherwise, the r²SCAN and rev-vdW-DF2 values are VASP's, shifted by our DFT code's difference from it on single points in r²SCAN. The HSE06 value comes from the same code and supercells as its levels, with no dispersion forces. The rev-vdW-DF2 value comes from single points in VASP on r²SCAN's structures and spins, at each charge within 0.5 eV of the lowest in r²SCAN. HSE06's and rev-vdW-DF2's formation energies haven't been checked against measurements. HSE06's value rests on elemental Co, and a hybrid is poorly suited to a magnetic metal.", "r²SCAN": {"program": "VASP, shifted towards our DFT code", "charge": 1, "energy_eV": 2.26}, "HSE06": {"program": "our DFT code", "charge": 1, "energy_eV": 1.6, "by_charge_with_fermi_level_at_valence_band_top_eV": {"+3": -5.17, "+2": -4.0, "+1": -1.26, "−1": 9.69, "−2": 15.32}}, "rev-vdW-DF2": {"program": "VASP, shifted towards our DFT code", "charge": 1, "energy_eV": 2.75}, "agreement": {"on_the_sign": "they agree", "spread_eV": 1.15, "spread_as_percent_of_the_mean_size": 52}}, "explaining_quantities": {"about": "These are for the first supercell, and the charges that came out stable, except those whose energy is only an estimate. Each functional relaxes from the last one's structure, and stops once it's predicted to gain under 8 meV more (16 in r²SCAN, after its first step), so distances may be a few hundredths of an Å off its own minimum, or still the last one's. One k-point can split bonds that should be equal, by as much as 6% for a soft centre in a narrow gap, and so a splitting of that size doesn't show a real distortion. A guest's move off its site may be false too. Orbitals are Kohn–Sham ones at the supercell's one k-point, which misses the band edges, and count from that functional's own valence-band top with no correction for the cell's charge, so they aren't transition levels. The nearest atoms needn't all be bonded.", "host_band_edges_on_r²SCAN's_structure_with_the_mean_potentials_aligned": {"r²SCAN": {"valence_band_top_eV": 0.0, "conduction_band_bottom_eV": 4.45}, "HSE06": {"valence_band_top_eV": -0.68, "conduction_band_bottom_eV": 5.02}}, "host_static_permittivity_in_r²SCAN_principal_values": [15.6, 15.6, 15.6], "r²SCAN": {"moments_and_shares": "within VASP's atomic spheres", "by_charge": {"+4": {"nearest_atoms_Å": {"O": [1.9, 1.9, 1.91, 1.91, 1.92, 1.92]}, "largest_move_of_a_host_atom_Å": 0.33, "the_cell's_moment_μB": 1, "moment_on_the_guest_μB": 0.93, "highest_filled_orbital": {"eV": -0.16, "percent_on_the_guest": 2}, "lowest_empty_orbital": {"eV": 0.48, "percent_on_the_guest": 79}}, "+3": {"nearest_atoms_Å": {"O": [1.95, 1.95, 1.96, 1.96, 1.96, 1.96]}, "largest_move_of_a_host_atom_Å": 0.27, "the_cell's_moment_μB": 0, "highest_filled_orbital": {"eV": 0.04, "percent_on_the_guest": 69}, "lowest_empty_orbital": {"eV": 2.46, "percent_on_the_guest": 68}}, "+2": {"nearest_atoms_Å": {"O": [2.08, 2.08, 2.08, 2.08, 2.09, 2.09]}, "largest_move_of_a_host_atom_Å": 0.17, "the_cell's_moment_μB": 3, "moment_on_the_guest_μB": 2.54, "highest_filled_orbital": {"eV": 0.42, "percent_on_the_guest": 42}, "lowest_empty_orbital": {"eV": 2.18, "percent_on_the_guest": 90}}, "+1": {"nearest_atoms_Å": {"O": [2.13, 2.13, 2.14, 2.15, 2.15, 2.16], "Sc": [2.59, 2.58, 2.59, 2.6, 2.6, 2.6]}, "largest_move_of_a_host_atom_Å": 0.12, "the_cell's_moment_μB": 2, "moment_on_the_guest_μB": 1.88, "highest_filled_orbital": {"eV": 2.05, "percent_on_the_guest": 91}, "lowest_empty_orbital": {"eV": 4.66, "percent_on_the_guest": 0}}, "-1": {"nearest_atoms_Å": {"O": [1.87, 1.89, 1.91], "Sc": [2.31, 2.34]}, "largest_move_of_a_host_atom_Å": 0.15, "the_cell's_moment_μB": 0, "highest_filled_orbital": {"eV": 3.18, "percent_on_the_guest": 71}, "lowest_empty_orbital": {"eV": 4.62, "percent_on_the_guest": 5}}, "-2": {"nearest_atoms_Å": {"O": [1.85, 1.85, 2.02], "Sc": [2.34]}, "largest_move_of_a_host_atom_Å": 0.25, "the_cell's_moment_μB": 1, "moment_on_the_guest_μB": -0.19, "highest_filled_orbital": {"eV": 4.14, "percent_on_the_guest": 13}, "lowest_empty_orbital": {"eV": 4.57, "percent_on_the_guest": 8}}, "-3": {"nearest_atoms_Å": {"O": [1.86, 1.86, 2.03], "Sc": [2.33]}, "largest_move_of_a_host_atom_Å": 0.34, "the_cell's_moment_μB": 0, "highest_filled_orbital": {"eV": 4.23, "percent_on_the_guest": 14}, "lowest_empty_orbital": {"eV": 4.85, "percent_on_the_guest": 2}}}}, "HSE06": {"moments_and_shares": "Hirshfeld's and Voronoi's, in our DFT code", "by_charge": {"+3": {"nearest_atoms_Å": {"O": [1.94, 1.94, 1.94, 1.94, 1.94, 1.94]}, "largest_move_of_a_host_atom_Å": 0.28, "the_cell's_moment_μB": 0, "highest_filled_orbital": {"eV": -0.14, "percent_on_the_guest": 1}, "lowest_empty_orbital": {"eV": 4.21, "percent_on_the_guest": 62}}, "+2": {"nearest_atoms_Å": {"O": [2.08, 2.08, 2.09, 2.09, 2.09, 2.09]}, "largest_move_of_a_host_atom_Å": 0.16, "the_cell's_moment_μB": 3, "moment_on_the_guest_μB": 2.58, "highest_filled_orbital": {"eV": 0.14, "percent_on_the_guest": 22}, "lowest_empty_orbital": {"eV": 4.35, "percent_on_the_guest": 80}}, "+1": {"nearest_atoms_Å": {"O": [2.14, 2.15, 2.15, 2.15, 2.15, 2.16], "Sc": [2.58, 2.59, 2.59, 2.59, 2.6, 2.6]}, "largest_move_of_a_host_atom_Å": 0.12, "the_cell's_moment_μB": 2, "moment_on_the_guest_μB": 1.86, "highest_filled_orbital": {"eV": 1.87, "percent_on_the_guest": 84}, "lowest_empty_orbital": {"eV": 5.95, "percent_on_the_guest": 0}}, "-1": {"nearest_atoms_Å": {"O": [1.87, 1.91, 1.95], "Sc": [2.24, 2.28]}, "largest_move_of_a_host_atom_Å": 0.17, "the_cell's_moment_μB": 0, "highest_filled_orbital": {"eV": 3.61, "percent_on_the_guest": 60}, "lowest_empty_orbital": {"eV": 5.86, "percent_on_the_guest": 7}}, "-2": {"nearest_atoms_Å": {"O": [1.86, 1.86, 2.05], "Sc": [2.33]}, "largest_move_of_a_host_atom_Å": 0.26, "the_cell's_moment_μB": 1, "moment_on_the_guest_μB": -0.59, "highest_filled_orbital": {"eV": 4.67, "percent_on_the_guest": 18}, "lowest_empty_orbital": {"eV": 5.81, "percent_on_the_guest": 10}}}}, "DD-RSH-CAM": {"moments_and_shares": "Hirshfeld's and Voronoi's, in our DFT code", "by_charge": {"+5": {"nearest_atoms_Å": {"O": [1.86, 1.91, 2.03, 2.04, 2.04, 2.06]}, "largest_move_of_a_host_atom_Å": 0.54, "the_cell's_moment_μB": 6, "moment_on_the_guest_μB": 3.3, "highest_filled_orbital": {"eV": -0.23, "percent_on_the_guest": 0}, "lowest_empty_orbital": {"eV": 2.97, "percent_on_the_guest": 4}}, "+3": {"nearest_atoms_Å": {"O": [1.91, 1.91, 2.03, 2.03, 2.03, 2.03]}, "largest_move_of_a_host_atom_Å": 0.32, "the_cell's_moment_μB": 4, "moment_on_the_guest_μB": 3.27, "highest_filled_orbital": {"eV": -0.1, "percent_on_the_guest": 1}, "lowest_empty_orbital": {"eV": 4.99, "percent_on_the_guest": 68}}, "+2": {"nearest_atoms_Å": {"O": [2.08, 2.08, 2.08, 2.08, 2.08, 2.08]}, "largest_move_of_a_host_atom_Å": 0.17, "the_cell's_moment_μB": 3, "moment_on_the_guest_μB": 2.71, "highest_filled_orbital": {"eV": -0.11, "percent_on_the_guest": 5}, "lowest_empty_orbital": {"eV": 7.18, "percent_on_the_guest": 47}}, "+1": {"nearest_atoms_Å": {"O": [2.15, 2.15, 2.15, 2.16, 2.16, 2.16], "Sc": [2.59, 2.59, 2.59, 2.59, 2.59, 2.59]}, "largest_move_of_a_host_atom_Å": 0.11, "the_cell's_moment_μB": 2, "moment_on_the_guest_μB": 1.93, "highest_filled_orbital": {"eV": 1.8, "percent_on_the_guest": 84}, "lowest_empty_orbital": {"eV": 7.49, "percent_on_the_guest": 0}}, "0": {"nearest_atoms_Å": {"O": [2.1, 2.17, 2.17, 2.17, 2.17, 2.52], "Sc": [2.49, 2.55, 2.55, 2.56, 2.57]}, "largest_move_of_a_host_atom_Å": 0.25, "the_cell's_moment_μB": 1, "moment_on_the_guest_μB": 1.76, "highest_filled_orbital": {"eV": 5.22, "percent_on_the_guest": 22}, "lowest_empty_orbital": {"eV": 7.51, "percent_on_the_guest": 0}}, "-1": {"nearest_atoms_Å": {"O": [1.92, 1.97, 2.1], "Sc": [2.38]}, "largest_move_of_a_host_atom_Å": 0.55, "the_cell's_moment_μB": 0, "moment_on_the_guest_μB": 1.56, "highest_filled_orbital": {"eV": 4.89, "percent_on_the_guest": 17}, "lowest_empty_orbital": {"eV": 7.43, "percent_on_the_guest": 12}}, "-2": {"nearest_atoms_Å": {"O": [1.87, 1.87, 2.12], "Sc": [2.37]}, "largest_move_of_a_host_atom_Å": 0.29, "the_cell's_moment_μB": 1, "moment_on_the_guest_μB": -1.36, "highest_filled_orbital": {"eV": 5.41, "percent_on_the_guest": 18}, "lowest_empty_orbital": {"eV": 7.32, "percent_on_the_guest": 11}}, "-3": {"nearest_atoms_Å": {"O": [1.78, 1.8], "Sc": [2.09, 2.55]}, "largest_move_of_a_host_atom_Å": 0.43, "the_cell's_moment_μB": 0, "highest_filled_orbital": {"eV": 5.25, "percent_on_the_guest": 18}, "lowest_empty_orbital": {"eV": 7.38, "percent_on_the_guest": 8}}}}}, "structure": {"host": {"relaxed_in": "r²SCAN", "relaxed_by": "our DFT code", "cell": {"a": 9.834}, "sites": [["Sc", "8a", 0, 0, 0], ["Sc", "24d", 0.2859, 0, 0.25], ["O", "48e", 0.0955, 0.1415, 0.6312]], "starting_structure": "a measured one from the Crystallography Open Database"}, "defect_in_r²SCAN": {"supercell_vectors_Å": [[0.0, 0.0, -9.834], [0.0, 9.834, 0.0], [9.834, 0.0, 0.0]], "the_16_nearest_atoms_from_the_guest_by_charge_Å": {"+4": [["O", 0.82, 1.12, -1.3], ["O", -0.82, -1.12, 1.3], ["O", 1.12, -1.31, -0.83], ["O", -1.12, 1.31, 0.83], ["O", -1.31, -0.84, -1.12], ["O", 1.31, 0.84, 1.12], ["Sc", -0.01, 0.31, 2.68], ["Sc", 2.68, 0.01, -0.3], ["Sc", 0.01, -0.31, -2.68], ["Sc", -2.68, -0.02, 0.3], ["Sc", 0.3, 2.68, 0.02], ["Sc", -0.31, -2.68, -0.02], ["O", 1.05, -1.2, 3.45], ["O", 1.2, -3.45, 1.05], ["O", -1.05, 1.2, -3.45], ["O", 3.45, -1.05, 1.2]], "+3": [["O", 1.12, -1.34, -0.87], ["O", 0.88, 1.13, -1.33], ["O", 1.34, 0.88, 1.13], ["O", -1.34, -0.88, -1.12], ["O", -0.88, -1.13, 1.34], ["O", -1.13, 1.34, 0.88], ["Sc", 0.02, -0.32, -2.63], ["Sc", 2.64, 0.01, -0.31], ["Sc", -0.01, 0.31, 2.64], ["Sc", -2.64, -0.02, 0.32], ["Sc", 0.31, 2.64, 0.02], ["Sc", -0.31, -2.64, -0.01], ["O", -3.44, 1.06, -1.19], ["O", -1.19, 3.44, -1.06], ["O", -1.06, 1.19, -3.44], ["O", 3.44, -1.06, 1.2]], "+2": [["O", 1.16, -1.43, -0.97], ["O", -1.16, 1.43, 0.97], ["O", 0.97, 1.16, -1.43], ["O", -0.98, -1.16, 1.43], ["O", 1.43, 0.98, 1.16], ["O", -1.43, -0.98, -1.16], ["Sc", -0.02, 0.34, 2.62], ["Sc", 0.02, -0.34, -2.62], ["Sc", 2.62, 0.02, -0.34], ["Sc", -2.62, -0.02, 0.34], ["Sc", -0.35, -2.62, -0.02], ["Sc", 0.34, 2.62, 0.02], ["O", -3.42, 1.06, -1.18], ["O", 3.42, -1.06, 1.18], ["O", 1.06, -1.18, 3.42], ["O", 1.18, -3.43, 1.06]], "+1": [["O", -1.04, 1.16, -1.46], ["O", 1.46, -1.04, -1.16], ["O", 1.16, 1.47, 1.05], ["O", -1.18, -1.48, -1.02], ["O", 1.02, -1.17, 1.48], ["O", -1.48, 1.03, 1.18], ["Sc", -0.02, -0.35, -2.56], ["Sc", 2.56, -0.01, 0.36], ["Sc", -0.36, 2.56, 0.02], ["Sc", 0.34, -2.57, 0.01], ["Sc", -2.58, 0.0, -0.33], ["Sc", 0.0, 0.34, 2.58], ["O", 1.05, 1.17, -3.4], ["O", 3.41, 1.06, -1.16], ["O", 1.17, 3.41, -1.05], ["O", -1.19, -3.42, 1.08]], "-1": [["O", 0.9, -1.46, -0.75], ["O", 0.9, 0.58, 1.55], ["O", -1.41, 1.01, -0.8], ["Sc", -0.51, -0.48, -2.2], ["Sc", -0.46, 2.15, 0.79], ["Sc", 2.41, -0.39, 0.36], ["Sc", -2.55, -0.41, 0.37], ["O", -1.46, -1.86, 1.57], ["O", -1.92, -1.74, -1.19], ["Sc", -0.49, -0.4, 2.81], ["O", -1.9, 0.92, 1.96], ["Sc", -0.48, -2.86, 0.02], ["O", 0.46, 3.16, -0.78], ["O", 0.94, 0.86, -3.07], ["O", 3.11, 0.88, -1.17], ["Sc", 1.95, 2.36, -2.05]], "-2": [["O", 0.83, -1.3, -1.01], ["O", 0.81, 0.82, 1.45], ["O", -1.44, 1.09, -0.9], ["Sc", 2.31, -0.26, 0.23], ["Sc", -0.55, -0.33, -2.3], ["Sc", -0.53, 2.26, 0.66], ["Sc", -2.59, -0.32, 0.27], ["Sc", -0.55, -0.33, 2.6], ["Sc", -0.53, -2.65, -0.08], ["O", -1.64, -1.86, 1.49], ["O", -2.0, -1.61, -1.34], ["O", -2.0, 1.04, 1.84], ["O", 0.38, 3.31, -0.89], ["O", 0.86, 0.99, -3.2], ["O", 3.07, 1.01, -1.31], ["Sc", 1.86, 2.47, -2.14]], "-3": [["O", 0.87, -1.26, -1.06], ["O", 0.83, 0.82, 1.45], ["O", -1.44, 1.1, -0.92], ["Sc", 2.31, -0.25, 0.21], ["Sc", -0.54, -0.31, -2.29], ["Sc", -0.52, 2.23, 0.65], ["Sc", -2.56, -0.34, 0.27], ["Sc", -0.55, -0.36, 2.53], ["Sc", -0.52, -2.59, -0.07], ["O", -2.0, -1.61, -1.37], ["O", -2.01, 1.04, 1.85], ["O", -1.7, -1.94, 1.5], ["O", 0.36, 3.34, -0.89], ["O", 0.86, 1.0, -3.23], ["O", 3.09, 1.02, -1.33], ["Sc", 1.83, 2.45, -2.11]]}}}, "notes": {"on all the methods": ["Charges from +5 to −3 were calculated, in a supercell of 80 atoms whose images lie 9.8 Å apart. There, at one mean-value k-point, away from Γ, VASP relaxed 164 defect structures with PBEsol, and then, with r²SCAN, the best at each charge that the defect held. A relaxation stops, often at its first step in the second functional, once it is predicted to gain under 4 meV more in the first or 8 meV in the second (16 after its first step), and that gain is counted. One that runs out of steps may have up to 50 meV left. The size correction (after Kumagai and Oba) uses a static permittivity of 15.6. Of the structures in PBEsol, 96 began from random places, at charges of +4, +3, +2, +1, 0, −1, −2 and −3, and four of these came to no usable end. Where PBEsol left other forms near the best there, the lowest few were relaxed in r²SCAN too. Last, ten in PBEsol began from the best structure of a nearby charge. That stage, with its finds carried to nearby charges, lowered the first supercell's own state by 0.21 eV at +1 and 0.06 eV at 0.", "Only its likeliest places and some random ones were calculated, so a lower one may have been missed.", "A guest that takes a host atom's site, and leaves that atom between the others, can count as this defect too, but the search often misses such forms. The values aren't compared with those of the two as separate defects, which may cost less.", "Only the nearest neighbours are listed, so longer bonds may be left out.", "Every value leaves out spin–orbit coupling, which in r²SCAN hardly changes the host's gap.", "The host was relaxed with its symmetry kept. On a coarser k-mesh that both codes took, VASP's gap with the supercell's PAW files differs from our DFT code's in HSE06 by −0.010 eV (−0.2%), and in DD-RSH-CAM by +0.015 eV (+0.2%).", "DD-RSH-CAM's share of exact exchange comes from the electronic permittivity in r²SCAN, and wasn't made self-consistent. Fitted to the screening in the random-phase approximation on r²SCAN's bands, its inverse range is 1.45 Å⁻¹.", "The search can still miss a lower structure. In 91 settled defects of a random sample, twelve further random starting structures at each charge that they held lowered the least energy at some Fermi level by over 0.1 eV in 11, in r²SCAN's first supercell. The median of those falls was 0.4 eV (17% of the gap), and the largest 1.9 eV. Counting unstable charges too, 27 of 424 states fell by over 0.1 eV. This record's values include no such further random structures.", "At a charge of +1 and 0, the stage with random starts replaced the search's earlier state, for a gain of under 0.5 eV. That earlier state didn't go on to any larger supercell or hybrid, where it could be the lower. ", "To scale any error here, 0.1 eV is 1.8% of this crystal's gap in HSE06. The tests and other runs of ours that the methods' notes cite mostly used earlier builds of the programs."], "on r²SCAN": ["Aligned by the mean electrostatic potential, HSE06's valence-band top lies 0.68 eV below r²SCAN's, and its conduction-band bottom 0.57 eV above r²SCAN's, whose gap is 4.45 eV with the supercell's settings. Unless it is said below, a deep level stays put while those edges move, so its depth changes by that edge's shift.", "With r²SCAN, VASP also relaxed the states that are stable or nearly so in a larger supercell, of 160 atoms whose images lie 13.9 Å apart, and corrected them likewise. That changed their energies by +0.22 eV at +4, +0.09 eV at +3, +0.03 eV at +2, −0.01 eV at +1, 0.00 eV at 0, −0.01 eV at −1, +0.01 eV at −2 and +0.03 eV at −3. The results include those changes, while the structures and the relaxation that follows a capture are the first cell's. Any other charge takes the change of the nearest one that was repeated. Counting from the valence-band top, the first cell alone gave (+4/+3) at 0.17 eV; (+3/+2) at 1.62 eV; (+2/+1) at 2.42 eV; (+1/−1) at 4.87 eV; (−1/−2) at 5.42 eV; (−2/−3) at 5.59 eV. A still larger cell might move (+4/+3) by up to as much again, either way.", "The level (+1/−1) takes more than one electron at once (negative U), and there the charge 0 lies 0.23 eV higher.", "At a charge of +3, it has 6 O at 1.96 Å. At a charge of +2, with three unpaired electrons and 83% of the atoms' spin on one Co, it has 6 O at 2.08 Å. At a charge of +4, with one unpaired electron and 91% of the atoms' spin on one Co, it has 6 O at 1.91 Å. At a charge of +1, with two unpaired electrons and 85% of the atoms' spin on one Co, it has 6 O at 2.13 to 2.16 Å and 6 Sc at 2.59 Å. At a charge of −1, it has 3 O at 1.87 to 1.91 Å.", "At a charge of +2 the defect can capture an electron from the conduction-band bottom, which frees 3.31 eV. The atoms then move, by 1.2 amu^½ Å in mass-weighted distance, and give 0.84 eV to phonons, so the emission peaks at 2.47 eV. Of that relaxation, 0.32 eV is the correction for the cell's size, mostly for the ions' polarisation beyond it. The motion and its forces are only those within the cell. By the forces that set off that motion, the phonons' mean energy is 68 meV, and so the Huang–Rhys factor is 12. That makes the band 0.56 eV wide at half its height in the cold, and 0.60 eV at 300 K. The two states' parabolas cross 1.8 eV up, which is the classical barrier to capture without light. Any error in HSE06's gap passes into these energies. Stiff modes rule the phonons' mean energy, so the Huang–Rhys factor is a lower bound. This isn't the light of a transition within Co's own d or f shells, which wasn't calculated. In our tests of an earlier version of this method in GaN, emission peaks were 0.15 to 0.9 eV too low, or 4 to 26% of its gap.", "At a charge of +1 at least one starting structure didn't settle, or moved atoms too far out for this cell, and is left out. Where Co has a partly filled d or f shell, its levels are less sure, since r²SCAN misplaces such a shell. That near the valence-band top, and at so high a charge, (+4/+3) may not lie in the gap at all, given the error of the correction for the cell's size. That near the conduction-band bottom, and at so high a charge, (−1/−2) and (−2/−3) may not lie in the gap at all, given the error of the correction for the cell's size.", "With the Fermi level less than 1.51 eV above the valence-band top its energy is below zero, so it would form until it had pushed the Fermi level back.", "At a charge of +5, where it isn't stable, the last carriers may be the band's own, which only so small a cell holds near the defect. The size correction reaches 3.4 eV in the first supercell, so the energy at a charge of +5 and +4 is less sure. The level (+4/+3) lies inside r²SCAN's own valence band, and would leave the gap if it moved with that edge to HSE06's. The level (−1/−2) lies inside r²SCAN's own conduction band, and would leave the gap if it moved with that edge to HSE06's. The level (−2/−3) lies inside r²SCAN's own conduction band, and would leave the gap if it moved with that edge to HSE06's. By this method, the last hole at a charge of +4 is bound hardly more deeply, if at all, than one that traps itself in the perfect crystal, which gains 0.43 eV with its self-interaction avoided. So it may belong or pass to the host, and that charge may not be stable. The charge −2 is stable by only 0.09 eV, which is within this method's error, so it may not be stable at all. Its structure at a charge of −2 and −3 isn't described here, and may differ by bonds that are broken or made. HSE06 often makes so wide a gap too narrow, by a few tenths of an eV or, in the widest, by over 2 eV, so levels may lie further from one edge or both than is given, and one just inside the true gap may be missed. The edges' error also passes into the formation energies of charged states, and of those with a shallow or localised carrier.", "The chemical potentials rest on energies at 0 K in r²SCAN, by our DFT code, of the elements, the host and any competing phases, each relaxed within its symmetry and searched for lower magnetic states in small cells. Those phases were picked from lists of known and predicted crystals by earlier calculations and learned potentials' estimates, so one may have been missed. Unmeasured cells that seem to be only the host with a little of the guest weren't counted."], "on HSE06": ["Our DFT code then relaxed the perfect cell and 14 of the defect's structures in HSE06, on the same lattice. The perfect cell's atoms moved by up to 0.01 Å, which gained 0.02 eV, and the defect's structures were given the same moves beforehand. The valence-band top and the gap of 5.71 eV are HSE06's by our DFT code for the crystal's own cell, whose atoms were relaxed likewise, but on a k-mesh and with its symmetry kept. That widened the gap by 0.02 eV.", "At each structure's end our DFT code searched for a lower electronic state, with the net spin free. The atoms were held in that search, so it can miss a state that is lower only once they have moved. For the states that count it found none more than 0.03 eV lower.", "At a charge of +5 the defect was also relaxed from the structure and spin that it has in DD-RSH-CAM, which gave no clearly lower state that it holds tightly. At a charge of +3 the defect was also relaxed from the structure and spin that it has in DD-RSH-CAM, which gave no clearly lower state that it holds tightly. At a charge of −3 the defect was also relaxed from the structure and spin that it has in DD-RSH-CAM, which gave the state that counts, whose gain on relaxing is from there. At a charge of −1 the defect was also relaxed from the structure and spin that it has in DD-RSH-CAM, which gave no clearly lower state that it holds tightly.", "With r²SCAN, VASP also relaxed the states that are stable or nearly so in a larger supercell, of 160 atoms whose images lie 13.9 Å apart, and corrected them likewise. That changed their energies by +0.22 eV at +4, +0.09 eV at +3, +0.03 eV at +2, −0.01 eV at +1, 0.00 eV at 0, −0.01 eV at −1, +0.01 eV at −2 and +0.03 eV at −3. HSE06 wasn't run in that cell, and its energies at those charges are given the same changes. A still larger cell might move a level by up to as much again, either way. Any other charge takes the change of the nearest one that was repeated.", "As the Fermi level rises through the gap, the defect's charge goes from +3 to +2, then +1, then −1, then −2. (+3/+2) lies 1.16 eV above the valence-band top and 4.55 eV below the conduction-band bottom. (+2/+1) lies 2.75 eV above the valence-band top and 2.96 eV below the conduction-band bottom. (+1/−1) lies 5.47 eV above the valence-band top and 0.24 eV below the conduction-band bottom. It takes more than one electron at once, but there the charge 0 lies 0.08 eV higher, so near that a negative U isn't shown. (−1/−2) lies 5.63 eV above the valence-band top and 0.09 eV below the conduction-band bottom.", "Counting from the valence-band top, the study from r²SCAN's energies, in HSE06's gap of 5.69 eV on r²SCAN's structure, has (+4/+3) at 0.04 eV; (+3/+2) at 1.55 eV; (+2/+1) at 2.38 eV; (+1/−1) at 4.86 eV; (−1/−2) at 5.44 eV; (−2/−3) at 5.62 eV.", "At a charge of +3, it has 6 O at 1.94 Å. At a charge of +2, with three unpaired electrons and 86% of the atoms' spin on one Co, it has 6 O at 2.09 Å. At a charge of +1, with two unpaired electrons and 87% of the atoms' spin on one Co, it has 6 O at 2.15 Å and 6 Sc at 2.59 Å. At a charge of −1, it has 3 O at 1.87 to 1.95 Å and 2 Sc at 2.24 to 2.28 Å. At a charge of −2, with one unpaired electron and 39% of the atoms' spin on one Co and one Sc, it has 3 O at 1.86 to 2.05 Å.", "At a charge of −3 it can rearrange, but the best such structure that was found misses being stable by 0.02 eV where it comes nearest: it has 2 O at 1.79 Å and 1 Sc at 2.09 Å.", "The defect's own relaxation in HSE06 gained 0.46 eV at +5, 0.06 eV at +4, 0.03 eV at +3, 0.01 eV at +2, 0.01 eV at +1, 0.07 eV at 0, 0.07 eV at −1, 0.03 eV at −2 and 0.06 eV at −3.", "At a charge of +2 the defect can capture an electron from the conduction-band bottom, which frees 2.96 eV. The atoms then move, by 1.2 amu^½ Å in mass-weighted distance, and give 0.94 eV to phonons, so the emission peaks at 2.03 eV. Of that relaxation, 0.34 eV is the correction for the cell's size, mostly for the ions' polarisation beyond it. The motion and its forces are only those within the cell. By the forces that set off that motion, the phonons' mean energy is 70 meV, and so the Huang–Rhys factor is 13. That makes the band 0.60 eV wide at half its height in the cold, and 0.65 eV at 300 K. The two states' parabolas cross 1.1 eV up, which is the classical barrier to capture without light. Any error in HSE06's gap passes into these energies. Stiff modes rule the phonons' mean energy, so the Huang–Rhys factor is a lower bound. This isn't the light of a transition within Co's own d or f shells, which wasn't calculated. This hybrid's light, as it's calculated here, wasn't checked against measurement.", "At a charge of +1 at least one starting structure didn't settle, or moved atoms too far out for this cell, and is left out. Where Co has a partly filled d or f shell, its levels are less sure, since its starting structures and spins come from semilocal functionals, and a hybrid too can misplace such a shell. That near the conduction-band bottom, and at so high a charge, (−1/−2) may not lie in the gap at all, given the error of the correction for the cell's size.", "HSE06 often makes so wide a gap too narrow, by a few tenths of an eV or, in the widest, by over 2 eV, so levels may lie further from one edge or both than is given, and one just inside the true gap may be missed."], "on DD-RSH-CAM": ["Our DFT code then relaxed the perfect cell and 14 of the defect's structures in DD-RSH-CAM, on the same lattice. The perfect cell's atoms moved by up to 0.02 Å, which gained 0.06 eV, and the defect's structures were given the same moves beforehand. The valence-band top and the gap of 7.28 eV are DD-RSH-CAM's by our DFT code for the crystal's own cell, whose atoms were relaxed likewise, but on a k-mesh and with its symmetry kept. That widened the gap by 0.05 eV. DD-RSH-CAM's share of exact exchange falls from 100% at short range to 24% at long range, which is the inverse of the crystal's electronic permittivity, and is half way between at 0.3 Å.", "At each structure's end our DFT code searched for a lower electronic state, with the net spin free. The atoms were held in that search, so it can miss a state that is lower only once they have moved. At a charge of +5 the state that counts is that search's, with six unpaired electrons, and lies 0.27 eV below the state with four unpaired electrons from which the search began, which is part of its gain on relaxing. At a charge of +3 the state that counts is that search's, with four unpaired electrons, and lies 0.63 eV below the state with no net spin from which the search began, which is part of its gain on relaxing. At a charge of −1 the state that counts is that search's, with opposed moments and no net spin, and lies 1.26 eV below the state with no net spin from which the search began, which is part of its gain on relaxing.", "At a charge of +3 the defect was also relaxed from the structure and spin that it has in HSE06, which gave no clearly lower state that it holds tightly. At a charge of −1 the defect was also relaxed from the structure and spin that it has in HSE06, which gave no clearly lower state that it holds tightly. At a charge of −3 the defect was also relaxed from the structure and spin that it has in HSE06, which gave no clearly lower state that it holds tightly.", "With r²SCAN, VASP also relaxed the states that are stable or nearly so in a larger supercell, of 160 atoms whose images lie 13.9 Å apart, and corrected them likewise. That changed their energies by +0.22 eV at +4, +0.09 eV at +3, +0.03 eV at +2, −0.01 eV at +1, 0.00 eV at 0, −0.01 eV at −1, +0.01 eV at −2 and +0.03 eV at −3. DD-RSH-CAM wasn't run in that cell, and its energies at those charges are given the same changes. A still larger cell might move a level by up to as much again, either way. Any other charge takes the change of the nearest one that was repeated.", "As the Fermi level rises through the gap, the defect's charge goes from +5 to +3, then +2, then +1, then 0, then −1, then −2, then −3. (+5/+3) lies 0.18 eV above the valence-band top and 7.10 eV below the conduction-band bottom. It takes more than one electron at once (negative U), and there the charge +4 lies 0.24 eV higher. (+3/+2) lies 1.18 eV above the valence-band top and 6.10 eV below the conduction-band bottom. (+2/+1) lies 4.59 eV above the valence-band top and 2.69 eV below the conduction-band bottom. (+1/0) lies 6.74 eV above the valence-band top and 0.54 eV below the conduction-band bottom. (0/−1) lies 6.97 eV above the valence-band top and 0.31 eV below the conduction-band bottom. (−1/−2) lies 7.02 eV above the valence-band top and 0.26 eV below the conduction-band bottom. (−2/−3) lies 7.26 eV above the valence-band top and 0.02 eV below the conduction-band bottom.", "Counting from the valence-band top, the study from r²SCAN's energies, in HSE06's gap of 5.7 eV, has (+4/+3) at 0.04 eV; (+3/+2) at 1.55 eV; (+2/+1) at 2.38 eV; (+1/−1) at 4.86 eV; (−1/−2) at 5.44 eV; (−2/−3) at 5.62 eV. That puts (+4/+3) 5.65 eV, (+3/+2) 4.14 eV, (+2/+1) 3.31 eV, (+1/−1) 0.83 eV, (−1/−2) 0.25 eV and (−2/−3) 0.08 eV below HSE06's conduction-band bottom.", "At a charge of +3, with four unpaired electrons and 81% of the atoms' spin on one Co, it has 6 O at 1.91 to 2.03 Å. At a charge of +2, with three unpaired electrons and 91% of the atoms' spin on one Co, it has 6 O at 2.08 Å. At a charge of +5, with six unpaired electrons and 55% of the atoms' spin on one Co, it has 6 O at 1.86 to 2.06 Å. At a charge of +1, with two unpaired electrons and 89% of the atoms' spin on one Co, it has 6 O at 2.15 Å and 6 Sc at 2.59 Å. At a charge of 0, with one unpaired electron and 67% of the atoms' spin on one Co, it has 6 O at 2.10 to 2.52 Å and 3 Sc at 2.49 to 2.55 Å.", "The defect's own relaxation in DD-RSH-CAM gained 1.28 eV at +5, 0.06 eV at +4, 0.74 eV at +3, 0.02 eV at +2, 0.02 eV at +1, 0.24 eV at 0, 1.73 eV at −1, 0.23 eV at −2 and 1.13 eV at −3.", "At a charge of +1 the defect can capture a hole from the valence-band top, which frees 4.59 eV. The atoms then move, by 1.4 amu^½ Å in mass-weighted distance, and give 1.09 eV to phonons, so the emission peaks at 3.50 eV. Of that relaxation, 0.36 eV is the correction for the cell's size, mostly for the ions' polarisation beyond it. The motion and its forces are only those within the cell. By the forces that set off that motion, the phonons' mean energy is 73 meV, and so the Huang–Rhys factor is 15. That makes the band 0.66 eV wide at half its height in the cold, and 0.70 eV at 300 K. The two states' parabolas cross 2.8 eV up, which is the classical barrier to capture without light. Any error in DD-RSH-CAM's gap passes into these energies. Stiff modes rule the phonons' mean energy, so the Huang–Rhys factor is a lower bound. This isn't the light of a transition within Co's own d or f shells, which wasn't calculated. This hybrid's light, as it's calculated here, wasn't checked against measurement.", "At a charge of +1 at least one starting structure didn't settle, or moved atoms too far out for this cell, and is left out. Where Co has a partly filled d or f shell, its levels are less sure, since its starting structures and spins come from semilocal functionals, and a hybrid too can misplace such a shell. That near the valence-band top, and at so high a charge, (+5/+3) may not lie in the gap at all, given the error of the correction for the cell's size. That near the conduction-band bottom, and at so high a charge, (−1/−2) and (−2/−3) may not lie in the gap at all, given the error of the correction for the cell's size. At a charge of +5 the correction for the cell's size is 3.1 eV. It takes the charge as a point, and hasn't been tested here at so high a charge, so what rests on that state is less sure than usual.", "The charges 0 and −1 are stable by 0.11 eV at most, which is within this method's error, so they may not all be stable. In the study in r²SCAN, the last hole at a charge of +5 is bound hardly more deeply, if at all, than one that traps itself in the perfect crystal, which gains 0.43 eV with its self-interaction avoided. So it may belong or pass to the host, and that charge may not be stable. In our tests on oxides of Zn, Cd or main-group metals, DD-RSH-CAM's gap was usually wider than the measured one, in nine of them by 0.7 eV on average. So this gap may be too wide, and levels may lie nearer one edge or both than is given.", "The search can miss holes that are trapped on separate anions, and the hybrid was given a further start for them only where its notes say so, on one choice of atoms. So a state with several holes may lie lower than any here, by some tenths of an eV or more, which would move or add levels on the valence band's side."]}, "run_times": ["HSE06 single point, with a search for lower states, in our DFT code, 2 runs (80 to 81 atoms): 520 to 1,365 s each on 8 vCPUs (AMD EPYC, Intel Xeon).", "HSE06 relaxation, with a search for lower states, in our DFT code, 16 runs (80 to 81 atoms): 392 to 8,586 s each on 8 vCPUs (AMD EPYC, Intel Xeon).", "HSE06 band edges of the host in our DFT code (40 atoms): 44 s on 16 vCPUs (AMD EPYC).", "HSE06 relaxation of the host's own cell in our DFT code (40 atoms): 368 s on 8 vCPUs (Intel Xeon).", "HSE06 band edges of the host in our DFT code (40 atoms): 79 s on 8 vCPUs (AMD EPYC).", "DD-RSH-CAM single point, with a search for lower states, in our DFT code, 2 runs (80 to 81 atoms): 839 to 2,290 s each on 8 vCPUs (AMD EPYC, Intel Xeon).", "DD-RSH-CAM relaxation, with a search for lower states, in our DFT code, 16 runs (80 to 81 atoms): 539 to 29,974 s each on 8 vCPUs (AMD EPYC, Intel Xeon).", "DD-RSH-CAM band edges of the host in our DFT code, 2 runs (40 atoms): 67 to 193 s each on 16 vCPUs (AMD EPYC, Intel Xeon).", "DD-RSH-CAM relaxation of the host's own cell in our DFT code (40 atoms): 847 s on 8 vCPUs (Intel Xeon).", "HSE06 single point of a reference in our DFT code (2 atoms): 372 s on 8 vCPUs (AMD EPYC).", "r²SCAN single point, with a search for lower states, in our DFT code, 8 runs (80 to 81 atoms): 65 to 422 s each on 8 vCPUs (AMD EPYC, Intel Xeon).", "r²SCAN single point of a reference in our DFT code (2 atoms): 17 s on 8 vCPUs (AMD EPYC).", "G₀W₀ of the host in our DFT code (40 atoms): 17 s on 16 vCPUs (AMD EPYC).", "G₀W₀ of a doped supercell in our DFT code, 3 runs (81 atoms): 142 to 218 s each on 16 vCPUs (Intel Xeon)."]}